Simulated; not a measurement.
{"formula": "Ba2SiP4", "space_group": "Pnma", "property": "refractive index and optical absorption", "method": {"name": "r²SCAN+rVV10 by independent particles, moved to HSE06's gap, without excitons, local fields, phonons or spin–orbit coupling", "program": "dft", "known_error": "In our tests on 54 crystals with direct gaps over 1.2 eV, it missed the refractive index measured below the gap by 3% on average, while Abbe numbers were about a quarter too high, and absorption near the edge was often only half the measured."}, "notes": ["Local fields, which are strong in a molecule or a molecular ion, would lower the index most along its bonds, and can halve the birefringence.", "The onsets share the error of HSE06's gap. In our tests on 150 semiconductors to which it gave 1 to 4 eV, HSE06 missed the measured gap by 0.3 eV on average, and was up to about 1 eV too narrow in ionic ones.", "Coordinates of k are in the reciprocal axes of the conventional cell.", "The remaining notes are on the crystal's structure and ground state.", "The gap in r²SCAN+rVV10 is typically 20 to 30% too narrow, by our tests."], "caution": "Some of these results are doubtful; see the notes after them.", "structure": {"cell": {"a": 12.391, "b": 14.637, "c": 8.006}, "sites": [["Ba", "4c", 0.0627, 0.25, 0.2306], ["Ba", "4c", 0.2363, 0.25, 0.7252], ["Ba", "8d", 0.1513, 0.513, 0.8829], ["Si", "8d", 0.04, 0.616, 0.3861], ["P", "8d", 0.0204, 0.6738, 0.1282], ["P", "8d", 0.1, 0.0168, 0.2836], ["P", "8d", 0.1263, 0.1002, 0.5072], ["P", "8d", 0.1621, 0.6727, 0.5711]], "relaxed_in": "r²SCAN+rVV10", "starting_structure": "a calculated one from the Open Quantum Materials Database"}, "values": {"refractive_index_at_long_wavelengths": 2.91, "electronic_permittivity": 8.49, "refractive_index_at_589_nm": 3.58, "refractive_index_at_589_nm_by_polarisation": {"along a": 3.32, "along b": 3.99, "along c": 3.38}, "birefringence_at_long_wavelengths": 0.24, "birefringence_at_589_nm": 0.675, "abbe_number": null, "onset_of_direct_absorption_at_1_per_μm_eV": 2.04, "onset_above_band_gap_eV": 0.23, "onset_of_direct_absorption_at_10_per_μm_eV": 2.28, "direct_absorption_at_589_nm_per_μm": 4.1, "efficiency_of_an_ideal_solar_cell_0.5_μm_thick_by_direct_absorption_percent": 20.3}, "ground_state": {"method": "r²SCAN+rVV10", "program": "dft", "energy_above_hull_meV_per_atom": 11, "magnetic_order": "none"}, "notes_on_the_results": {"notes": ["Every transition is moved up by 0.43 eV, which makes the least direct gap 1.89 eV, as in HSE06. The band gap in HSE06 is 1.80 eV, and without phonons nothing is absorbed between the two.", "The transition across r²SCAN+rVV10's least direct gap, at a point near k = (0.06, 0, 0.39), is weak: its Kane energy 2|p|²/m is 0.02 eV, as a mean over polarisations (0.00 along a, 0.05 along b and 0.00 along c). That is summed over the 2 transitions within about 0.03 eV of the lowest. The first transition at that point whose mean Kane energy is 1 eV or more lies 0.91 eV higher.", "Some polarisation reaches 1 per μm at 2.00 eV, and at 2.15 eV all of them do, a spread of 0.15 eV. By axis, it is first reached at 2.00 eV along a, 2.02 eV along b and 2.15 eV along c.", "Up to 9 eV, the mean ε₂, smoothed by 0.1 eV, has a peak of 14 at 4.9 eV.", "Light of 589 nm lies above the direct gap, so the index there is the real part of a complex one, which we haven't tested and which can change fast with the wavelength. The mean index rises by 0.1247 from 656 to 486 nm, for an Abbe number of 20.6, which doesn't count, since the crystal absorbs at or near those wavelengths.", "Sunlight (AM1.5G) offers 19.5 mA/cm² above the band gap of 1.80 eV, of which a film 500 nm thick on a mirror, with no reflection at its front, absorbs 14.7 by direct transitions. With only the radiative loss of a perfect absorber with that gap, a film's efficiency would be 20.3%.", "The remaining notes are on the crystal's structure and ground state.", "The crystal lies 11 meV per atom above another structure of this formula, one from our own calculations in space group I-42d."]}, "run_times": {"this_property": ["HSE06 single point with band energies (56 atoms, 4 k-points, bands at 7 k-points): 58 s on 32 vCPUs (AMD EPYC).", "r²SCAN+rVV10 single point with independent-particle optics (56 atoms, 12 k-points, 6-point k-mesh for the optics, 516 bands, k·p interpolation between the k-points): 1.8 min on 16 vCPUs (AMD EPYC).", "r²SCAN+rVV10 single point with independent-particle optics (56 atoms, 12 k-points, 1 k-point for the optics, 163 empty bands): 49 s on 16 vCPUs (AMD EPYC).", "Together these used 72 vCPU-minutes."]}}